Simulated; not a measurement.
{"formula": "Y3Cu2Ga9", "space_group": "Immm", "property": "orbital make-up of the electronic states", "method": {"name": "r²SCAN, with Löwdin's projections of the states", "program": "our DFT code", "known_error": "In our tests on 61 crystals, our DFT code and VASP agreed within 0.05 eV on a centre and 1 point on a share nine times in ten, but another choice of orbitals often changes a share by 10 to 60% of itself, and typically moves a centre by 0.1 eV, or by 0.3 for an early metal's d and 0.7 for a metal's p."}, "notes": ["Our DFT code projects the states on free atoms' orbitals, made orthogonal by Löwdin's method, and our own script averages over energy, so counts and shares are approximate.", "A shell's centre is the mean energy of the middle 80% of its filled states, over all its element's atoms, and its marks are the means around their 10% and 90% points. Its count includes its share of the bonds, so a formally empty shell has one too.", "Energies are from the Fermi level, and states are counted down to −12 eV, or −17 for Y 4d, Ga 4s and Ga 4p. A shell may have gaps between its marks, so its centre is a mean and needn't be a level. Weight in a distant band can pull a mark far out, and the centre too.", "Densities of states are of both spins, and are converged to about 5%, except beside narrow peaks and in dips. Those at the Fermi level are averaged over about 0.1 eV, so beside a steep edge they take in its tail.", "The rest of the states lies in shells that aren't named, such as most elements' outer s, or in no orbital, as between the atoms. Most metals' empty p shells aren't projected on, so their neighbours' counts and shares take in part of that weight.", "The d shell of Y is wide enough to take in part of the neighbours' states, so its weight in the filled states and at the Fermi level can be too high."], "structure": {"cell": {"a": 4.148, "b": 9.889, "c": 12.143}, "sites": [["Y", "2a", 0, 0, 0], ["Y", "4i", 0, 0, 0.3199], ["Cu", "4h", 0, 0.2221, 0.5], ["Ga", "2d", 0.5, 0, 0.5], ["Ga", "8l", 0, 0.2776, 0.1301], ["Ga", "8l", 0, 0.3719, 0.3374]], "relaxed_in": "r²SCAN", "starting_structure": "a calculated one from the Materials Project"}, "values": {"filled_shells": {"Y 4d": {"electrons_per_atom": 2.2, "centre_eV": -2.58, "lower_mark_eV": -7.5, "upper_mark_eV": -0.4}, "Cu 3d": {"electrons_per_atom": 9.7, "centre_eV": -3.7, "lower_mark_eV": -4.5, "upper_mark_eV": -2.7}, "Ga 4s": {"electrons_per_atom": 1.0, "centre_eV": -7.06, "lower_mark_eV": -10.2, "upper_mark_eV": -2.3}, "Ga 4p": {"electrons_per_atom": 2.2, "centre_eV": -3.72, "lower_mark_eV": -8.4, "upper_mark_eV": -1.1}}, "states_at_the_fermi_level_per_eV_per_atom": 0.37, "mean_states_per_eV_per_atom_in_ranges_from_the_fermi_level": {"−1.5 to 0 eV": 0.34, "−0.3 to 0 eV": 0.31, "0 to 0.3 eV": 0.34, "0 to 1.5 eV": 0.32}, "shares_at_the_fermi_level_percent": {"Y 4d": 44, "Ga 4p": 35, "Ga 4s": 11, "Cu 3d": 5, "the rest": 6}, "states_at_the_fermi_level_per_eV_per_atom_of_its_element": {"Y 4d": 0.76, "Cu 3d": 0.13, "Ga 4s": 0.063, "Ga 4p": 0.2}}, "ground_state": {"method": "r²SCAN", "program": "our DFT code", "energy_above_hull_meV_per_atom": 18, "magnetic_order": "none"}, "notes_on_the_results": {"notes": ["Within 1.5 eV of the Fermi level the density of states, per eV and atom and averaged over about 0.1 eV, is highest (0.44) at +1.20 eV. Within 1.5 eV of the Fermi level it is lowest (0.22) at +0.50 eV."]}, "run_times": {"this_property": ["Our DFT code, r²SCAN single point with density of states (14 atoms, 9×9×9 k-mesh, 17×17×17 k-mesh for the density of states): 2.2 min on 16 vCPUs (AMD EPYC)."]}}